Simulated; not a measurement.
{"formula": "NbSe2", "space_group": "P-6m2", "property": "band gap", "method": {"name": "HSE06, without phonons or spin–orbit coupling", "program": "dft", "known_error": "In our tests HSE06 left no gap in two magnets that are measured to have one of about 1 eV or more."}, "notes": ["The calculation keeps the crystal's symmetry, so it could miss a gap that needs orbitals or charges to order, or atoms to pair.", "Spin–orbit coupling, which is left out, can open a gap in a partly filled 4d or 5d shell.", "An atomic sphere holds only a third to three quarters of a 4d or 5d ion's spin.", "The remaining notes are on the crystal's structure and ground state.", "r²SCAN+rVV10 can give a metal moments that are too large, or that the real one lacks, and can choose the wrong order."], "caution": "The crystal's structure or ground state is in some doubt; see the notes after the results.", "structure": {"cell": {"a": 3.474, "c": 25.707}, "sites": [["Nb", "1a", 0, 0, 0], ["Nb", "1d", "1/3", "2/3", 0.5], ["Nb", "2g", 0, 0, 0.2487], ["Se", "2g", 0, 0, 0.4351], ["Se", "2h", "1/3", "2/3", 0.0648], ["Se", "2i", "2/3", "1/3", 0.184], ["Se", "2i", "2/3", "1/3", 0.3137]], "relaxed_in": "r²SCAN+rVV10", "starting_structure": "a measured one from the Crystallography Open Database"}, "values": {"band_gap_eV": 0.0, "sizes_of_the_largest_moments_within_atomic_spheres_μB": {"Nb": 0.62}}, "measured": ["Measured: band gap 0 eV (a metal, no gap)."], "ground_state": {"method": "r²SCAN+rVV10", "program": "dft", "energy_above_hull_meV_per_atom": 0, "band_gap_eV": 0.0, "magnetic_order": "ferromagnetic", "kind_of_order_is_decided_in_this_method": false}, "notes_on_the_results": {"notes": ["It isn't counted as a half-metal in HSE06: the minority spin has a gap of 0.53 eV, but the Fermi level lies at or beyond its upper edge.", "The remaining notes are on the crystal's structure and ground state.", "The magnetic order is undecided, since the lowest states are too close to rank with confidence."]}, "run_times": {"this_property": ["HSE06 single point with band energies (12 atoms, 128 k-points, bands at 4 k-points, spin-polarised): 5.0 min on 16 vCPUs (AMD EPYC).", "HSE06 single point with band energies (12 atoms, 128 k-points, bands at 4 k-points, spin-polarised): 6.3 min on 32 vCPUs (Intel Xeon).", "PBEsol+U single point, 6 runs (12 atoms, 25 k-points, spin-polarised): 16 to 53 s each on 4 vCPUs (AMD EPYC), summing to 3.5 min.", "PBEsol+U search for the lowest filling of the orbitals (12 atoms, 25 k-points, spin-polarised, light settings): 63 s on 4 vCPUs (AMD EPYC).", "Together these used 5.0 vCPU-hours."]}}